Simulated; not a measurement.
{"formula": "Ca9Y3Co4O24", "space_group": "P1", "property": "band gap", "method": {"name": "HSE06, without phonons or spin–orbit coupling", "program": "dft", "known_error": "In our tests on 44 magnetic insulators of 3d metals, HSE06 missed the measured gap, mostly an edge of absorption, by 0.7 eV on average, and was usually too wide."}, "notes": ["Whether the gap is direct is left open, since the calculated cell is nearly 2 copies of a smaller one, whose bands it folds together.", "HSE06 can hold up moments and open a false gap in a compound that is really a metal, as many with one d electron or a mixed valence are.", "The remaining notes are on the crystal's structure and ground state.", "r²SCAN+U can choose the wrong magnetic order, or give one to a crystal that really has none."], "caution": "The crystal's structure or ground state is in some doubt; see the notes after the results.", "values": {"band_gap_eV": 1.43, "gap_type": null, "least_direct_gap_eV": null, "sizes_of_the_largest_moments_within_atomic_spheres_μB": {"Co": 1.75, "O": 0.48}}, "structure": {"cell": {"a": 6.322, "b": 6.316, "c": 12.481, "alpha": 88.05, "beta": 88.8, "gamma": 89.59}, "sites": [["Ca", "1a", 0, 0, 0], ["Ca", "1a", 0.0113, 0.0033, 0.4989], ["Ca", "1a", 0.3649, 0.3004, 0.6755], ["Ca", "1a", 0.3577, 0.2917, 0.1761], ["Ca", "1a", 0.5108, 0.1451, 0.4271], ["Ca", "1a", 0.7182, 0.6545, 0.3271], ["Ca", "1a", 0.7142, 0.6502, 0.8242], ["Ca", "1a", 0.8605, 0.5143, 0.5714], ["Ca", "1a", 0.8582, 0.5026, 0.0734], ["Y", "1a", 0.2084, 0.8, 0.2492], ["Y", "1a", 0.2172, 0.7992, 0.7519], ["Y", "1a", 0.4995, 0.1518, 0.926], ["Co", "1a", 0.1024, 0.3959, 0.8736], ["Co", "1a", 0.1072, 0.3984, 0.3724], ["Co", "1a", 0.6088, 0.9035, 0.1275], ["Co", "1a", 0.6178, 0.9071, 0.6277], ["O", "1a", 0.045, 0.6834, 0.4049], ["O", "1a", 0.0404, 0.6808, 0.9071], ["O", "1a", 0.0509, 0.4653, 0.2352], ["O", "1a", 0.0506, 0.4637, 0.7351], ["O", "1a", 0.1831, 0.1135, 0.3349], ["O", "1a", 0.177, 0.1095, 0.8409], ["O", "1a", 0.1971, 0.3469, 0.5039], ["O", "1a", 0.177, 0.3338, 0.0092], ["O", "1a", 0.3259, 0.9714, 0.0886], ["O", "1a", 0.3319, 0.9743, 0.595], ["O", "1a", 0.3944, 0.489, 0.3389], ["O", "1a", 0.3897, 0.4662, 0.8424], ["O", "1a", 0.5202, 0.6172, 0.1629], ["O", "1a", 0.5361, 0.6363, 0.6589], ["O", "1a", 0.5419, 0.963, 0.2623], ["O", "1a", 0.5427, 0.9658, 0.7764], ["O", "1a", 0.6623, 0.8252, 0.9935], ["O", "1a", 0.6818, 0.8365, 0.487], ["O", "1a", 0.6757, 0.1788, 0.0892], ["O", "1a", 0.6857, 0.1766, 0.5994], ["O", "1a", 0.8203, 0.3244, 0.9059], ["O", "1a", 0.8361, 0.3265, 0.4097], ["O", "1a", 0.9005, 0.8324, 0.664], ["O", "1a", 0.8932, 0.8295, 0.1642]], "relaxed_in": "r²SCAN+U (U = 2.3 eV on Co)", "starting_structure": "a calculated one from the Materials Project"}, "ground_state": {"method": "r²SCAN+U", "program": "dft", "energy_above_hull_meV_per_atom": 136, "band_gap_eV": 0.41, "magnetic_order": "ferromagnetic", "kind_of_order_is_decided_in_this_method": false}, "notes_on_the_results": {"notes": ["The remaining notes are on the crystal's structure and ground state.", "The magnetic order is undecided, since the lowest states are too close to rank with confidence.", "The gap depends on the order: in r²SCAN+U and on the same k-points, another state, with opposed spins and no net moment, has a gap that is 0.07 eV wider."]}, "run_times": {"this_property": ["HSE06 single point with band energies (40 atoms, 18 k-points, bands at 12 k-points, spin-polarised): 3.5 min on 32 vCPUs (AMD EPYC)."]}}